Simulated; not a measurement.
{"formula": "Pd5Cu2Sn", "space_group": "I4/mmm", "property": "orbital make-up of the electronic states", "method": {"name": "r²SCAN, with Löwdin's projections of the states", "program": "our DFT code", "known_error": "In our tests on 61 crystals, our DFT code and VASP agreed within 0.05 eV on a centre and 1 point on a share nine times in ten, but another choice of orbitals often changes a share by 10 to 60% of itself, and typically moves a centre by 0.1 eV, or by 0.3 for an early metal's d and 0.7 for a metal's p."}, "notes": ["Our DFT code projects the states on free atoms' orbitals, made orthogonal by Löwdin's method, and our own script averages over energy, so counts and shares are approximate.", "A shell's centre is the mean energy of the middle 80% of its filled states, over all its element's atoms, and its marks are the means around their 10% and 90% points. Its count includes its share of the bonds, so a formally empty shell has one too.", "Energies are from the Fermi level, and states are counted down to −12 eV, or −17 for Sn 5s and Sn 5p. A shell may have gaps between its marks, so its centre is a mean and needn't be a level. Weight in a distant band can pull a mark far out, and the centre too.", "Densities of states are of both spins, and are converged to about 5%, except beside narrow peaks and in dips. Those at the Fermi level are averaged over about 0.1 eV, so beside a steep edge they take in its tail.", "The rest of the states lies in shells that aren't named, such as most elements' outer s, or in no orbital, as between the atoms. Most metals' empty p shells aren't projected on, so their neighbours' counts and shares take in part of that weight.", "These states are calculated without spin–orbit coupling, which would split Sn 5p."], "values": {"filled_shells": {"Pd 4d": {"electrons_per_atom": 9.4, "centre_eV": -2.84, "lower_mark_eV": -4.8, "upper_mark_eV": -1.0}, "Cu 3d": {"electrons_per_atom": 9.8, "centre_eV": -2.04, "lower_mark_eV": -3.6, "upper_mark_eV": -1.1}, "Sn 5s": {"electrons_per_atom": 1.3, "centre_eV": -8.26, "lower_mark_eV": -9.7, "upper_mark_eV": -1.6}, "Sn 5p": {"electrons_per_atom": 2.6, "centre_eV": -4.43, "lower_mark_eV": -6.1, "upper_mark_eV": -1.4}}, "states_at_the_fermi_level_per_eV_per_atom": 0.39, "mean_states_per_eV_per_atom_in_ranges_from_the_fermi_level": {"−1.5 to 0 eV": 1.48, "−0.3 to 0 eV": 0.39, "0 to 0.3 eV": 0.32, "0 to 1.5 eV": 0.33}, "shares_at_the_fermi_level_percent": {"Pd 4d": 56, "Sn 5p": 8, "Cu 3d": 7, "Sn 5s": 4, "the rest": 24}, "states_at_the_fermi_level_per_eV_per_atom_of_its_element": {"Pd 4d": 0.34, "Cu 3d": 0.12, "Sn 5s": 0.13, "Sn 5p": 0.26}}, "structure": {"cell": {"a": 6.363, "c": 5.864}, "sites": [["Pd", "2a", 0, 0, 0], ["Pd", "8f", 0.25, 0.25, 0.25], ["Cu", "4c", 0, 0.5, 0], ["Sn", "2b", 0, 0, 0.5]], "relaxed_in": "r²SCAN", "starting_structure": "a calculated one from the Alexandria database"}, "ground_state": {"method": "r²SCAN", "program": "our DFT code", "energy_above_hull_meV_per_atom": 67, "magnetic_order": "none"}, "notes_on_the_results": {"notes": ["Within 1.5 eV of the Fermi level the density of states, per eV and atom and averaged over about 0.1 eV, is highest (3.10) at −1.40 eV. Within 1.5 eV of the Fermi level it is lowest (0.23) at +1.05 eV."]}, "run_times": {"this_property": ["Our DFT code, r²SCAN single point with density of states (8 atoms, 8×8×8 k-mesh, 15×15×15 k-mesh for the density of states): 21 s on 16 vCPUs (AMD EPYC)."]}}